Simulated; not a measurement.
{"formula": "Ag3Bi3SnS8", "space_group": "R-3m", "property": "lattice thermal conductivity", "of": {"temperature_K": 300}, "method": {"name": "the phonons' Boltzmann equation with three-phonon, four-phonon and isotope scattering, and wave-like tunnelling between branches, on forces from r²SCAN", "program": "The DFT code, phono3py 4.13 and FourPhonon 1.3, with our own scripts for the force constants", "known_error": "In our tests near 300 K, some in PBEsol, crystals that were too anharmonic for this method or had imaginary modes came out at 0.3 to 4 times the measured value."}, "notes": ["The crystal is taken as perfectly ordered, and any mixing of its elements on one kind of site, as in a solid solution, would usually lower the conductivity, and greatly if their masses differ widely.", "An element's sites are numbered in the order in which the structure lists them.", "Wavevectors q are in the reciprocal axes of the conventional cell.", "The vibrations are calculated without spin–orbit coupling, which can shift them with such heavy atoms.", "The remaining notes are on the crystal's structure and ground state.", "r²SCAN puts Cu's and Ag's filled d levels too high, so such a compound's gap is typically 0.6 to 1.1 eV too narrow, and can close.", "With spin–orbit coupling a gap in r²SCAN is usually too narrow, so it needn't be nearer the real one than the gap without."], "caution": "Some of these results are doubtful; see the notes after them.", "values": {"conductivity_W_per_m_K": null}, "structure": {"cell": {"a": 7.962, "c": 19.09}, "sites": [["Ag", "9d", 0.5, 0, 0.5], ["Bi", "9e", 0.5, 0, 0], ["Sn", "3a", 0, 0, 0], ["S", "6c", 0, 0, 0.2481], ["S", "18h", 0.1522, 0.8478, 0.0801]], "relaxed_in": "r²SCAN", "starting_structure": "a calculated one from the Alexandria database"}, "ground_state": {"method": "r²SCAN", "program": "dft", "energy_above_hull_meV_per_atom": 8, "magnetic_order": "none"}, "notes_on_the_results": {"notes": ["The conductivity isn't settled, since at 300 K the calculated widths of its phonons are on average 11.7% of their frequencies, and we trust this perturbation theory only up to 8%. The fitted force constants give no imaginary phonon.", "The solution itself came to 0.89 W/(m K), as a mean over directions. That and the figures below may be far off, and count as no values. In our tests, crystals that were too anharmonic mostly came out at 0.4 to 0.9 times their measured conductivities, but CuI at 4 times. The force constants were fitted to the forces in 84 randomly displaced supercells, with Born charges found by perturbation theory with r²SCAN.", "By direction, the solution came to 1.02 W/(m K) in the plane of a and b, and 0.63 along c.", "The heat capacity is 1.69 MJ/(m³ K). In displacements as large as classical thermal motion's, the cubic forces are 21% of the harmonic ones. The strongest bonds set that figure, which says little of a loosely held atom. Over all the modes, most of which carry little heat, the phonons' widths are on average 11.7% of their frequencies. Four-phonon collisions make 18% of the scattering of those that carry the heat.", "Half of the heat is carried by phonons below 55 cm⁻¹, and nine tenths below 185, in a spectrum that reaches 282. Half is carried by free paths of over 1.1 nm, in modes that hold 5.8% of the heat capacity. Half is carried by phonons that are faster than 1.8 km/s, and half by those that live longer than 0.97 ps. These medians follow whichever modes still carry the heat, so more scattering can raise them.", "By frequency, in steps of 25 cm⁻¹ from zero, the shares of the heat are 22, 25, 8, 7, 9, 7, 8, 7 and 4%, with 4% above 225. By branch, counted from the lowest at each wavevector, the first 6 carry 12, 17, 12, 2, 2 and 2%, and the other 39 together 52%.", "These are the 8 modes with the largest shares of the heat on this mesh of 441 wavevectors, each with its number of equivalent wavevectors, its frequency, speed and lifetime, and their joint share: branch 2 at q = (1/7, 0, 0), ×6, 14 cm⁻¹, 2.0 km/s, 14 ps, 4.1%; branch 1 at q = (0, 1/7, 1/3), ×6, 16 cm⁻¹, 1.7 km/s, 20 ps, 3.8%; branch 3 at q = (0, 0, 1/3), ×2, 20 cm⁻¹, 3.3 km/s, 12 ps, 3.1%; branch 2 at q = (0, 1/7, 1/3), ×6, 16 cm⁻¹, 1.6 km/s, 18 ps, 3.0%; branch 3 at q = (1/7, 0, 0), ×6, 27 cm⁻¹, 3.8 km/s, 2.7 ps, 3.0%; branch 3 at q = (1/7, 0, 1/3), ×6, 32 cm⁻¹, 3.3 km/s, 4.2 ps, 3.0%; branch 3 at q = (0, 1/7, 1/3), ×6, 32 cm⁻¹, 3.6 km/s, 2.2 ps, 1.8%; branch 1 at q = (1/7, 0, 1/3), ×6, 16 cm⁻¹, 1.7 km/s, 8.0 ps, 1.5%. The modes nearest Γ also stand for the longer waves that the mesh misses, so their shares, and those of the lowest frequencies, depend on the mesh. The four-phonon rates are sampled at random, so the lifetime and share of a mode that is scattered mostly that way can be far off.", "It would be 11% higher without four-phonon scattering, the same with one isotope of each element, and the same by relaxation times. Tunnelling between modes gives 55% of it, or 0.49 W/(m K), which is left out of the shares of the heat above. Our own correction for the longest sound waves, which phono3py's mesh samples poorly, gives 4% of the conductivity. In grains of 100 nm, whose walls scatter every phonon, it is 0.86 W/(m K), or 97% as much. That includes 0.49 W/(m K) of tunnelling, which was calculated again with the walls' scattering added to the modes' widths. Of the heat in those grains, tunnelling aside, half is carried below 71 cm⁻¹ and nine tenths below 188, and the lowest three branches carry 38%. With tunnelling, the conductivity within such a grain is 1.00 W/(m K) along a, 1.00 along b and 0.59 along c. Tunnelling isn't calculated again for the mean values without four-phonon scattering and with one isotope of each element, but is held at 0.49 W/(m K).", "By the fitted force constants, the lowest optical mode at Γ is 39 cm⁻¹, moving the atoms mostly perpendicular to c, with 56% of its kinetic energy on Ag and 43% on Bi; and the lowest mode of the waves that double the cell, at q = (0, 0, 3/2), is 28 cm⁻¹, moving the atoms mostly perpendicular to c, with 57% of its kinetic energy on Bi, 29% on S (20% on S2) and 14% on Sn. Under 40 cm⁻¹ the fit can be off by tens of cm⁻¹, and can hide a weak instability. A mode can be low because its atoms are heavy, so these shares needn't show which atom is held most loosely.", "At 300 K its phonons are strongly damped. Heat then also shifts their frequencies, which is left out, and can change the value by a third or more.", "A separate calculation of its harmonic spectrum, by frozen waves, found no imaginary mode at its own wavevectors."]}, "run_times": {"this_property": ["Drawing of randomly displaced supercells: 1 s on 4 vCPUs (AMD EPYC).", "r²SCAN single point, 88 runs: from 7 s (45 atoms, 6 k-points) to 37 s (75 atoms, 6 k-points) on 16 vCPUs, summing to 27 min.", "r²SCAN DFPT permittivity and Born charges with their ground state (15 atoms, 4×4×4 k-mesh, further k-points of its own for the field's response): 51 s on 16 vCPUs (AMD EPYC).", "phono3py and FourPhonon, phonon Boltzmann transport with three-phonon scattering and randomly sampled four-phonon processes, after a fit of force constants to given forces (15 atoms, 441 three-phonon q-points): 2.8 min on 16 vCPUs (AMD EPYC).", "Together these used 8.3 vCPU-hours."]}}